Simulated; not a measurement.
{"formula": "KMgCl3·6H2O", "space_group": "C2/c", "property": "a calculation that gave no result", "of": {"calculation": "Bader's analysis"}, "method": {"name": "Bader's analysis, for the crystal as relaxed in r²SCAN", "program": "dft"}, "notes": ["The remaining notes are on the crystal's structure and ground state.", "The gap in r²SCAN is typically 20 to 30% too narrow, by our tests."], "structure": {"cell": {"a": 9.24, "b": 9.476, "c": 13.191, "beta": 90.04}, "sites": [["K", "4e", 0, 0.4971, 0.25], ["Mg", "4a", 0, 0, 0], ["O", "8f", 0.0847, 0.0114, 0.6434], ["O", "8f", 0.0979, 0.1876, 0.465], ["O", "8f", 0.1812, 0.1066, 0.9519], ["H", "8f", 0.065, 0.2824, 0.4818], ["H", "8f", 0.1209, 0.0702, 0.1803], ["H", "8f", 0.1306, 0.0936, 0.6739], ["H", "8f", 0.158, 0.1979, 0.4049], ["H", "8f", 0.1951, 0.157, 0.8883], ["H", "8f", 0.2226, 0.4178, 0.0239], ["Cl", "4b", 0, 0.5, 0], ["Cl", "8f", 0.2501, 0.2624, 0.7465]], "relaxed_in": "r²SCAN", "starting_structure": "a calculated one from the Open Quantum Materials Database"}, "ground_state": {"method": "r²SCAN", "program": "dft", "energy_above_hull_meV_per_atom": 0, "magnetic_order": "none"}, "notes_on_the_results": {"notes": ["The DFT code has no result, since this run didn't finish."]}, "run_times": {"this_calculation": ["r²SCAN single point with Bader charges, stopped by an error, 3 runs (46 atoms, 72 k-points): 87 s to 1.8 min each on 16 vCPUs (AMD EPYC), summing to 4.8 min."]}}